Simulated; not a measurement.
{"formula": "HfPdZnIn", "space_group": "F-43m", "property": "plasma frequency and Fermi velocity", "method": {"name": "r²SCAN", "program": "The DFT code and BoltzTraP2 26.3.1", "known_error": "In our tests on 28 metals, its plasma frequencies missed the measured ones by 13% in the median and were mostly too high, most of all in the magnets Fe and FeSn, at 1.7 and 2.6 times the measured."}, "notes": ["BoltzTraP2 interpolated the bands from 104 irreducible k-points. The sums over the Fermi surface are at 300 K, without spin–orbit coupling. The plasma frequency is Drude's, unscreened. All electrons are taken to have one mean free path λ, which isn't calculated. Correlations that make electrons heavier are left out."], "values": {"plasma_frequency_eV": 5.31, "rms_fermi_velocity_1e5_m_per_s": 7.71, "resistivity_times_mean_free_path_1e-16_ohm_m2": 13.6}, "structure": {"cell": {"a": 6.541}, "sites": [["Hf", "4a", 0, 0, 0], ["Pd", "4c", 0.25, 0.25, 0.25], ["Zn", "4d", 0.75, 0.75, 0.75], ["In", "4b", 0.5, 0.5, 0.5]], "relaxed_in": "r²SCAN", "starting_structure": "a calculated one from the Alexandria database"}, "ground_state": {"method": "r²SCAN", "program": "dft", "energy_above_hull_meV_per_atom": 65, "magnetic_order": "none"}, "notes_on_the_results": {"notes": ["On their own k-mesh, these sums have 0.32 states per eV and atom at the Fermi level."]}, "run_times": {"this_property": ["r²SCAN single point with band energies, 3 runs (4 atoms, 9×9×9 k-mesh): from 7 s (bands at 45 k-points) to 18 s (bands at 320 k-points) on 4 vCPUs (AMD EPYC), summing to 33 s.", "BoltzTraP2, band interpolation and Boltzmann transport, 2 runs (4 atoms, 1 band): 5 s (45 irreducible k-points) and 6 s (104 irreducible k-points) on 4 vCPUs (AMD EPYC).", "Together these used 2.9 vCPU-minutes."]}}